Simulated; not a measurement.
{"formula": "Na3VO3S", "space_group": "R3c", "property": "Seebeck coefficient against doping and temperature", "of": {"carriers": "electrons"}, "method": {"name": "Boltzmann equation at a constant relaxation time, on r²SCAN's bands with spin–orbit coupling", "program": "The DFT code and BoltzTraP2 26.3.1", "known_error": "In our only tests with gaps over 1 eV in r²SCAN, on three oxides and TiCoSb, whose gaps reach 2.2 eV, it fell short of all 14 measured coefficients, typically by a third."}, "notes": ["BoltzTraP2 interpolated the bands from 36 k-points that symmetry leaves distinct, and misses further points near the edges by about 1 meV.", "Each mass is that of one parabolic band with as many electrons and the same conductivity or Seebeck coefficient.", "The values without an axis are for grains of all orientations side by side.", "While one sign of carrier conducts, the coefficient depends on how the relaxation time changes with energy, and not on its length. The second set of values has scattering in proportion to the density of states, which in doped crystals missed measurements by more, nearly always falling short, and sometimes had the wrong sign.", "Doping only moves the Fermi level in the static crystal's bands, which is crude at 10²¹ per cm³. Phonon drag and polarons are left out, and whether the crystal can be so doped or so heated isn't calculated.", "The remaining notes are on the crystal's structure and ground state.", "In a chromate or an alkali metal's vanadate, the gap in r²SCAN can be too wide, as four were by 15 to 23% in our tests."], "caution": "Some of these results are doubtful; see the notes after them.", "values": {"net_doping_per_cm3": [1e+18, 1e+19, 1e+20, 1e+21], "seebeck_coefficient_microvolt_per_K": {"300 K": [-772, -574, -377, -190], "600 K": [-834, -635, -437, -239], "900 K": [-858, -659, -461, -261]}, "seebeck_coefficient_with_scattering_by_density_of_states_microvolt_per_K": {"300 K": [-684, -486, -290, -115], "600 K": [-791, -593, -395, -203], "900 K": [-834, -636, -438, -241]}, "seebeck_coefficient_by_axis_microvolt_per_K": {"a": {"300 K": [-763, -565, -367, -177], "600 K": [-821, -622, -424, -225], "900 K": [-849, -651, -452, -253]}, "c": {"300 K": [-785, -587, -391, -210], "600 K": [-850, -651, -453, -254], "900 K": [-867, -668, -470, -270]}}, "conductivity_over_relaxation_time_1e18_per_ohm_m_s": {"300 K": [0.0038, 0.038, 0.37, 3.3], "600 K": [0.0022, 0.022, 0.22, 2.1], "900 K": [0.0016, 0.016, 0.16, 1.5]}, "conductivity_over_relaxation_time_by_axis_1e18_per_ohm_m_s": {"a": {"300 K": [0.0034, 0.034, 0.33, 3.0], "600 K": [0.0018, 0.018, 0.18, 1.7], "900 K": [0.0012, 0.012, 0.12, 1.1]}, "c": {"300 K": [0.0045, 0.045, 0.44, 4.0], "600 K": [0.0031, 0.03, 0.3, 2.9], "900 K": [0.0023, 0.023, 0.23, 2.2]}}, "fermi_level_above_the_conduction_band_bottom_eV": {"300 K": [-0.17, -0.11, -0.05, 0.02], "600 K": [-0.4, -0.28, -0.17, -0.04], "900 K": [-0.65, -0.48, -0.3, -0.11]}, "conductivity_mass_in_electron_masses": {"300 K": [7.5, 7.5, 7.6, 8.5], "600 K": [13, 13, 13, 14], "900 K": [18, 18, 18, 19]}, "seebeck_mass_in_electron_masses": {"300 K": [8.6, 8.6, 8.7, 8.8], "600 K": [7.0, 7.0, 6.9, 6.7], "900 K": [5.6, 5.6, 5.6, 5.3]}, "highest_power_factor_over_relaxation_time_1e10_W_per_m_K2_s": {"300 K": 12, "600 K": 12, "900 K": 10}, "doping_at_that_power_factor_per_cm3": {"300 K": 1e+21, "600 K": 1e+21, "900 K": 1e+21}, "seebeck_coefficient_at_that_power_factor_microvolt_per_K": {"300 K": -190, "600 K": -239, "900 K": -261}, "gap_of_these_bands_eV": 3.37}, "structure": {"cell": {"a": 8.51, "c": 12.164}, "sites": [["Na", "18b", -0.0003, 0.309, 0], ["V", "6a", 0, 0, 0.2176], ["O", "18b", 0.0002, 0.1888, 0.1742], ["S", "6a", 0, 0, 0.4009]], "relaxed_in": "r²SCAN", "starting_structure": "a calculated one from the Materials Project"}, "ground_state": {"method": "r²SCAN", "program": "dft", "energy_above_hull_meV_per_atom": 0, "magnetic_order": "none"}, "notes_on_the_results": {"notes": ["The electrons are so heavy that they may hop rather than move in bands, which the calculation assumes.", "The bands have a gap of 3.37 eV, against a gap of 3.39 eV without spin–orbit coupling.", "Within 0.3 eV of their bottom, the conduction bands have minima at Γ (one valley, shared by 2 bands), at the zone-boundary point k = (0.5, 0, 0.5) (3 valleys, 0.21 eV higher) and at the zone-boundary point k = (0.5, 0, 0.5) (3 valleys, 0.23 eV higher). Here k is in the reciprocal axes of the conventional cell. Valleys with a barrier of under 15 meV between them count as one.", "The highest power factor is sought among the dopings of 10¹⁷ to 10²¹ per cm³ that give the coefficient the carriers' own sign, and leave the Fermi level within 0.5 eV of the gap. At 300, 600 and 900 K it is still rising at one of those limits."]}, "run_times": {"this_property": ["r²SCAN+SOC single point with band energies, 2 runs (16 atoms, 50 k-points): 16 s (bands at 26 k-points) and 56 s (bands at 34 k-points) on 16 vCPUs.", "BoltzTraP2, band interpolation and Boltzmann transport (16 atoms, 24 bands, 36 irreducible k-points): 7 s on 4 vCPUs (AMD EPYC).", "BoltzTraP2, band interpolation and search for valleys (16 atoms, 24 bands, 36 irreducible k-points): 3 s on 4 vCPUs (AMD EPYC).", "Together these used 20 vCPU-minutes."]}}